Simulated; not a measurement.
{"formula": "CuTi2S4", "space_group": "Fd-3m", "property": "electric field gradients and quadrupole couplings", "method": {"name": "r²SCAN", "program": "dft", "known_error": "In our tests on 74 crystals, none a known magnet or with a U, 83 quadrupole couplings lay typically 10% from the measured ones, but small ones can be far off, and in four salts with nearly degenerate d orbitals Fe's Mössbauer splittings were mostly 1.6 to 3 times too large."}, "notes": ["The gradients are for atoms at rest. Vzz is the tensor's principal value of largest size. A coupling is the size of eQVzz/h, for the isotope's tabulated quadrupole moment Q (Stone, IAEA, INDC(NDS)-0833, 2021).", "The gradients are those of the magnetic state, whose order, uneven filling of the orbitals or slight distortion can give a site a gradient or an asymmetry that the structure's symmetry forbids. Where it makes a site's atoms differ, the largest is given. An NQR line leaves out the hyperfine field of that order, which would split it.", "The remaining notes are on the crystal's structure and ground state.", "Without a U, r²SCAN can turn an insulating sulfide or selenide with moments into a metal, as r²SCAN did GaV₄S₈ in our tests, though most such metals had no gap in HSE06 either."], "caution": "Some of these results are doubtful; see the notes after them.", "values": {"sites": {"Cu": {"Vzz_1e21_V_per_m2": 0.0}, "Ti": {"Vzz_1e21_V_per_m2": 1.71, "asymmetry": 0.0, "Vzz_axis": "along ⟨111⟩", "isotope": "49Ti", "quadrupole_coupling_size_MHz": 10.2, "highest_NQR_line_MHz": 2.18}, "S": {"Vzz_1e21_V_per_m2": 1.83, "asymmetry": 0.0, "isotope": "33S", "quadrupole_coupling_size_MHz": 3.07, "highest_NQR_line_MHz": 1.53}}}, "structure": {"origin_choice": 2, "cell": {"a": 9.981}, "sites": [["Cu", "8a", 0.125, 0.125, 0.125], ["Ti", "16d", 0.5, 0.5, 0.5], ["S", "32e", 0.2547, 0.2547, 0.2547]], "relaxed_in": "r²SCAN", "starting_structure": "a measured one from the Crystallography Open Database"}, "ground_state": {"method": "r²SCAN", "program": "dft", "energy_above_hull_meV_per_atom": 0, "magnetic_order": "ferromagnetic"}, "notes_on_the_results": {"notes": ["At S, a coarser mesh of k-points may change the gradient by up to a quarter, or by 0.04 × 10²¹ V/m² where it is small.", "The remaining notes are on the crystal's structure and ground state.", "Only estimates put some other structures of this formula higher, so one may still be lower. They rest partly on a stored DFT result in the DFT code's r²SCAN+rVV10, shifted by a fit to the scale of the DFT code's r²SCAN, and partly on a structure that a learned potential relaxed, and DFT didn't.", "DFT often gives a metal weak moments that the real one lacks, so this one's may not be real."]}, "run_times": {"this_property": ["r²SCAN single point with electric field gradients (14 atoms, 9×9×9 k-mesh, spin-polarised): 20 s on 16 vCPUs (Intel Xeon).", "r²SCAN single point with electric field gradients (14 atoms, 7×7×7 k-mesh, spin-polarised): 45 s on 4 vCPUs (AMD EPYC).", "Together these used 8.3 vCPU-minutes."]}}